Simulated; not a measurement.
{"formula": "KY(CO3)2", "space_group": "C2/c", "property": "band gap under pressure", "method": {"name": "r²SCAN, from cells of slightly less and more volume with the shape and atoms relaxed, at 0 K", "program": "dft", "known_error": "In our tests of r²SCAN on nine mostly stiff crystals without moments, the gap's dE/d ln V was on average 1.0 eV from the measured one and its dE/dP 7 meV per GPa, though a soft crystal's error per GPa can be many times that."}, "notes": ["The remaining notes are on the crystal's structure and ground state.", "The gap in r²SCAN is typically 20 to 30% too narrow, by our tests."], "values": {"gap_slope_with_pressure_meV_per_GPa": 45.2, "gap_slope_with_log_volume_eV": -2.58, "least_direct_gap_slope_with_log_volume_eV": -2.58, "hydrostatic_bulk_modulus_GPa": 57.0}, "structure": {"cell": {"a": 8.388, "b": 9.565, "c": 6.908, "beta": 110.18}, "sites": [["K", "4e", 0, 0.1234, 0.25], ["Y", "4e", 0, 0.5945, 0.25], ["C", "8f", 0.2311, 0.3756, 0.2549], ["O", "8f", 0.0848, 0.3826, 0.105], ["O", "8f", 0.1739, 0.2302, 0.7233], ["O", "8f", 0.2317, 0.0212, 0.619]], "relaxed_in": "r²SCAN", "starting_structure": "a calculated one from the Materials Project"}, "ground_state": {"method": "r²SCAN", "program": "dft", "energy_above_hull_meV_per_atom": 0, "band_gap_eV": 4.89, "magnetic_order": "none"}, "notes_on_the_results": {"notes": ["With 2% less and more volume (steps of 0.02 in ln V), and the shape and atoms relaxed, the pressure changes by +1.19 and −1.09 GPa, which is a bulk modulus of 57.0 GPa. Each 1% of volume changes a by 0.21%, b by 0.20% and c by 0.58%, and the angles too.", "The r²SCAN gap changes by +53 meV when squeezed and by −50 meV when stretched, so dE/d ln V is −2.58 eV and dE/dP is 45.2 meV per GPa.", "The gap stays direct, so the least direct gap has nearly the same slope."]}, "run_times": {"this_property": ["r²SCAN relaxation in a fixed cell, 3 runs (20 atoms, 160 k-points): from 20 s (4 steps) to 23 s (5 steps) on 16 vCPUs (AMD EPYC), summing to 64 s.", "r²SCAN relaxation in a fixed cell, 2 runs (20 atoms, 160 k-points, 6 steps): 4 s each on one H100 GPU.", "r²SCAN relaxation in a fixed cell, 2 runs (20 atoms, 160 k-points): 19 s (2 steps) and 21 s (4 steps) on 16 vCPUs (Intel Xeon).", "r²SCAN single point with band energies, 3 runs (20 atoms, 45 k-points, bands at 56 k-points): 4 to 10 s each on 16 vCPUs, summing to 20 s.", "Together these used 33 vCPU-minutes and 8 s of an H100."]}}